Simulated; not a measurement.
{"formula": "La4Pd3Te8", "space_group": "P-4m2", "property": "relaxed structure and formation energy", "method": {"name": "r²SCAN+rVV10", "program": "dft"}, "notes": ["A learned potential took the relaxation's first steps, and DFT finished it. No distortion of lower symmetry was looked for, except any that an order of spins or orbitals brings, so the crystal may be unstable against one.", "The values with spin–orbit coupling rest on a further run, with no atom moved. All the others leave it out.", "The hull is built from a list of measured and predicted phases of these elements, in the same method. Most of those were relaxed by a learned potential and then loosely by DFT, which in a few left the potential's cell as it was.", "In our tests the cohesive energies of 22 transition metals missed by 0.4 eV per atom on average, and a compound carries its elements' errors in proportion.", "The states at the Fermi level are averaged over about 0.1 eV.", "A label such as La1 counts that element's sites, in the structure's order.", "Our list of phases has no other structure of this formula, so none was compared."], "values": {"formation_energy_eV_per_atom": -1.323, "energy_above_hull_meV_per_atom": 63, "cohesive_energy_eV_per_atom": 4.68, "band_gap_eV": 0.0, "states_at_fermi_level_per_eV_per_atom": 0.14, "unenhanced_sommerfeld_coefficient_mJ_per_K2_per_mol_of_atoms": 0.34, "density_g_per_cm3": 7.75, "volume_Å3_per_atom": 27.08, "magnetic_order": "none", "formation_energy_with_spin_orbit_eV_per_atom": -1.318, "band_gap_with_spin_orbit_eV": 0.0, "states_at_fermi_level_with_spin_orbit_per_eV_per_atom": 0.14, "dimensions_of_bonding": 3, "is_polar": false, "nearest_neighbours_Å": {"Pd–Te": 2.7, "La–Pd": 3.22, "Te–Te": 3.23}, "neighbours": {"La1": "4 Pd at 3.33 Å and 8 Te (4 at 3.33 and 4 at 3.40 Å) [1 more Te at 4.02 Å]", "La2": "2 Pd at 3.22 Å and 9 Te (4 at 3.33, 4 at 3.40 and 1 at 3.71 Å)", "Pd1 and Pd2": "4 Te at 2.78 Å, 4 Pd at 3.23 Å and 4 La at 3.33 Å [PdTe₄ tetrahedron]", "Pd3": "4 Te at 2.70 Å and 4 La at 3.22 Å [PdTe₄ tetrahedron, angles 107 to 115°]", "Te1 and Te2": "4 Te at 3.23 Å and 4 La at 3.40 Å", "Te3": "2 Pd at 2.70 Å (115° apart) and 5 La (4 at 3.33 and 1 at 3.71 Å)", "Te4": "4 Pd at 2.78 Å and 4 La at 3.33 Å"}, "lowest_mixture_of_other_formulas": [{"formula": "La2Te3", "space_group": "Pnma", "share_of_atoms": 0.667, "formation_energy_eV_per_atom": -1.885, "structure_is_by_analogy": true}, {"formula": "Pd3Te2", "space_group": "R32", "share_of_atoms": 0.333, "formation_energy_eV_per_atom": -0.389, "structure_is_from": "OQMD"}], "energy_above_that_mixture_meV_per_atom": 63}, "structure": {"cell": {"a": 4.565, "c": 19.488}, "sites": [["La", "2g", 0, 0.5, 0.1245], ["La", "2g", 0, 0.5, 0.6165], ["Pd", "1a", 0, 0, 0], ["Pd", "1b", 0.5, 0.5, 0], ["Pd", "1c", 0.5, 0.5, 0.5], ["Te", "2e", 0, 0, 0.2539], ["Te", "2f", 0.5, 0.5, 0.254], ["Te", "2g", 0, 0.5, 0.4259], ["Te", "2g", 0, 0.5, 0.9184]], "relaxed_in": "r²SCAN+rVV10", "before_relaxation": {"source": "a calculated one from the Alexandria database", "space_group": "P-4m2", "cell": {"a": 4.582, "c": 19.645}, "sites": [["La", "2g", 0, 0.5, 0.1243], ["La", "2g", 0, 0.5, 0.6167], ["Pd", "1a", 0, 0, 0], ["Pd", "1b", 0.5, 0.5, 0], ["Pd", "1c", 0.5, 0.5, 0.5], ["Te", "2e", 0, 0, 0.2539], ["Te", "2f", 0.5, 0.5, 0.2539], ["Te", "2g", 0, 0.5, 0.4249], ["Te", "2g", 0, 0.5, 0.9173]]}}, "notes_on_the_results": {"notes": ["Through its 8 Te, La1 shares faces with 4 La, edges with 4 La and 4 Pd, and corners with 4 La and 8 Pd. Through its 9 Te, La2 shares faces with 4 La and 2 Pd, edges with 8 La, and corners with 4 La and 4 Pd. Through their 4 Te, Pd1 and Pd2 each share edges with 4 La and 4 Pd, and corners with 8 La and 4 Pd (Pd–Te–Pd 110°). Through its 4 Te, Pd3 shares faces with 4 La, and corners with 8 La and 4 Pd (Pd–Te–Pd 115°).", "The formation energy is relative to double hcp La, fcc Pd (ferromagnetic in r²SCAN+rVV10, unlike the real metal; the moments lower that metal by about 10 meV per Pd atom) and trigonal Te.", "No lower state came from starting with parallel spins."], "on_the_method": {"known_error": "On compounds with a large volume per atom in our tests, it missed measured formation enthalpies by 0.06 eV per atom and volumes by 1.7% on average. Its competing phases and elements may have used any of our builds. Put on one zero, their energies agreed within 0.13 meV per atom in nine of ten, but about one magnetic run in fifty ended in another state."}}, "run_times": {"relaxation_and_ground_state": ["The learned potential PET-MAD, first guess at the structure, which DFT may not use (15 atoms): 11 s on 4 vCPUs (AMD EPYC).", "r²SCAN+rVV10 single point, 2 runs (15 atoms): 39 s (32 k-points, spin-polarised) and 60 s (98 k-points, light settings) on 4 vCPUs (Intel Xeon).", "r²SCAN+rVV10 single point, 3 runs (15 atoms): from 23 s to 35 s (both of those: 98 k-points, spin-polarised, light settings) on 16 vCPUs (Intel Xeon), summing to 83 s.", "r²SCAN+rVV10 relaxation (15 atoms, 98 k-points, 6 steps): 36 s on 16 vCPUs (Intel Xeon).", "r²SCAN+rVV10 single point with band energies (15 atoms, 128 k-points, bands at 70 k-points): 45 s on 16 vCPUs (Intel Xeon).", "r²SCAN+rVV10 single point with density of states (15 atoms, 50 k-points, 400-point k-mesh for the density of states): 11 s on 16 vCPUs (AMD EPYC).", "r²SCAN+rVV10+SOC single point with density of states (15 atoms, 50 k-points, 400-point k-mesh for the density of states): 77 s on 16 vCPUs (Intel Xeon).", "Together these used 75 vCPU-minutes."]}}